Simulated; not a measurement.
{"material": "amorphous ErPrO₃ on AlGaAs₂", "family": "amorphous insulators on silicon, germanium and other cubic channels", "design": {"channel": "AlGaAs2", "host": "Pr", "guest": "Er", "share": 0.5, "nitrogen": 0}, "what": "one cell of amorphous ErPrO₃", "formula": "Er19Pr19O57", "method": "Quenched from the melt with the learned potential PET-MAD, which also gave the vibrations, and relaxed with its cell in r²SCAN (our DFT code). The gap with vibrations is from one snapshot, so its difference from the gap at rest is noisy. A gap is at Γ. It passes over one filled level for every 20 anions, and up to as many empty ones that are spread over fewer than ten atoms. The optical permittivity is from r²SCAN in VASP.", "check_against_measurements": {"summary": "This method failed its check, against internal photoemission from one group on 12 channels and photoemission from seven groups on silicon. Between channels, a change in the insulator's conduction edge over the channel's valence edge was 0.68 eV off (root mean square), where 0.5 was allowed and predicting no change gives 0.70. A change of insulator was 0.69 eV off for electrons, against 0.64, and 0.87 for holes, against 0.92. Without silica, both were about twice as far off as predicting no change. Against internal photoemission, the conduction edges of insulators other than silica lay 0.5 eV too low on silicon, on average, and 0.5 eV too high on germanium. Barriers for holes were 0.7 eV too high on average, and Al₂O₃'s and HfO₂'s on silicon 0.9 to 2.3 eV too high. Nine of the alloy channels weren't compared, SiGe among them. The channel's gap, which the barrier for electrons subtracts, is unchecked, as are the density, the permittivity and the bonds.", "properties": {}}, "known_limit": "Where our DFT code holds a lanthanide's 4f shell in the core, it uses pslibrary's PAW files with an added f projector. That projector was set by agreement with VASP, so a repeat in VASP isn't wholly independent.", "caveats": ["The learned potential treated Er as Y. DFT has Er with its 4f shell in the core, so the edges leave out any 4f levels.", "The learned potential treated Pr as La. DFT has Pr with its 4f shell in the core, so the edges leave out any 4f levels.", "By our own rule, a cell is partly crystallised if its cations' strongest Bragg peak is over half a perfect crystal's. Glassy ones have 0.15 to 0.4 of it, and some lie between.", "The hybrid's gaps of these glasses can miss those of real films by about 2 eV either way. Silica's is 9.9 eV against a measured 8.9 (Afanas'ev and Stesmans, 2000)."], "quench_ps": 14.1, "partly_crystallised": false, "density_g_cm3": 7.457, "optical_permittivity_zz": 4.026, "gap_ev": {"r2scan": 3.784, "hse06": 4.717, "dielectric_dependent_pbe0": 5.438, "dielectric_dependent_pbe0_with_vibrations": 5.309}, "cations": {"Er": {"anions_around": 5.789, "median_bond_angstrom": 2.233}, "Pr": {"anions_around": 6.368, "median_bond_angstrom": 2.437}}, "largest_force_left_ev_angstrom": 0.024, "structure_from_learned_potential": {"lattice_angstrom": [[11.641, 0.0, 0.0], [0.0, 11.641, 0.0], [0.0, 0.0, 11.641]], "sites_fractional": [["O", 0.0265, 0.124, 0.5435], ["Pr", 0.1068, 0.777, 0.6109], ["Pr", 0.256, 0.1557, 0.0556], ["O", 0.3208, 0.813, 0.2386], ["Er", 0.216, 0.3929, 0.5922], ["Er", 0.8785, 0.3873, 0.1858], ["O", 0.1471, 0.0361, 0.2902], ["O", 0.3577, 0.4505, 0.707], ["O", 0.2517, 0.5646, 0.2036], ["O", 0.5441, 0.1926, 0.1686], ["Er", 0.5352, 0.0453, 0.996], ["O", 0.7828, 0.4547, 0.3423], ["Pr", 0.0879, 0.0879, 0.7314], ["O", 0.8916, 0.6952, 0.0342], ["Pr", 0.0146, 0.8526, 0.9335], ["Er", 0.3038, 0.8399, 0.0423], ["Er", 0.5898, 0.3216, 0.0391], ["O", 0.5479, 0.558, 0.4002], ["Er", 0.6314, 0.7265, 0.4777], ["O", 0.5069, 0.4761, 0.9406], ["Pr", 0.2266, 0.0888, 0.4712], ["Er", 0.3454, 0.9069, 0.7577], ["O", 0.0475, 0.1802, 0.0482], ["O", 0.6068, 0.2558, 0.4037], ["O", 0.932, 0.9566, 0.1311], ["O", 0.7228, 0.4543, 0.0931], ["O", 0.5021, 0.4313, 0.1875], ["O", 0.343, 0.6579, 0.9858], ["Pr", 0.7783, 0.8263, 0.145], ["O", 0.0655, 0.6801, 0.8523], ["Er", 0.802, 0.5469, 0.9549], ["O", 0.3841, 0.0029, 0.1004], ["O", 0.7522, 0.1141, 0.617], ["O", 0.8131, 0.9069, 0.9143], ["O", 0.9317, 0.2017, 0.8194], ["O", 0.2054, 0.204, 0.8625], ["O", 0.2899, 0.7356, 0.7028], ["O", 0.1962, 0.448, 0.976], ["Pr", 0.0793, 0.597, 0.0682], ["Pr", 0.5695, 0.1018, 0.547], ["Er", 0.7569, 0.2542, 0.7411], ["Er", 0.0611, 0.3245, 0.9106], ["O", 0.8135, 0.2121, 0.1441], ["O", 0.2397, 0.2167, 0.6249], ["O", 0.8222, 0.3559, 0.5812], ["Pr", 0.2396, 0.5814, 0.8183], ["O", 0.4465, 0.0619, 0.7104], ["Er", 0.6415, 0.5552, 0.2375], ["Pr", 0.9176, 0.6251, 0.4067], ["O", 0.793, 0.4401, 0.8012], ["O", 0.972, 0.8281, 0.422], ["O", 0.952, 0.4429, 0.0164], ["O", 0.6541, 0.9856, 0.1307], ["O", 0.4335, 0.2103, 0.9618], ["O", 0.4667, 0.87, 0.9162], ["Pr", 0.8545, 0.9767, 0.5064], ["Er", 0.9325, 0.4808, 0.6711], ["O", 0.1717, 0.6939, 0.4313], ["O", 0.6734, 0.5822, 0.5976], ["O", 0.933, 0.6558, 0.6144], ["Er", 0.6638, 0.4165, 0.4885], ["O", 0.9755, 0.9048, 0.7109], ["O", 0.9977, 0.543, 0.2445], ["O", 0.6067, 0.7043, 0.123], ["Pr", 0.5673, 0.5027, 0.7433], ["Er", 0.6932, 0.1318, 0.2692], ["Pr", 0.1584, 0.4192, 0.3048], ["O", 0.6728, 0.1865, 0.9146], ["Pr", 0.4726, 0.9431, 0.2843], ["O", 0.4088, 0.105, 0.391], ["O", 0.0085, 0.2911, 0.2913], ["O", 0.8618, 0.1185, 0.363], ["Pr", 0.8006, 0.7821, 0.7462], ["O", 0.2885, 0.3096, 0.1814], ["Er", 0.9907, 0.115, 0.2188], ["O", 0.0955, 0.4316, 0.7462], ["Pr", 0.3872, 0.2442, 0.7728], ["O", 0.3116, 0.3869, 0.4261], ["O", 0.6732, 0.6556, 0.8519], ["O", 0.6485, 0.9933, 0.394], ["O", 0.2126, 0.9353, 0.8921], ["Pr", 0.1194, 0.8389, 0.2829], ["Er", 0.529, 0.694, 0.9616], ["Pr", 0.8438, 0.0968, 0.9794], ["Er", 0.441, 0.2877, 0.3038], ["O", 0.7486, 0.7074, 0.3278], ["Er", 0.3534, 0.4746, 0.0765], ["O", 0.2121, 0.9571, 0.6187], ["O", 0.5861, 0.3191, 0.6652], ["O", 0.0461, 0.4266, 0.5019], ["O", 0.127, 0.7938, 0.0889], ["Er", 0.9354, 0.2652, 0.4656], ["O", 0.4699, 0.8011, 0.4278], ["Pr", 0.3542, 0.6513, 0.3659], ["O", 0.7157, 0.8498, 0.5946]]}, "structure_after_r2scan": {"lattice_angstrom": [[11.584, -0.023, 0.114], [-0.023, 11.199, 0.003], [0.114, 0.003, 11.618]], "sites_fractional": [["O", 0.0273, 0.1256, 0.5383], ["Pr", 0.1101, 0.7643, 0.6201], ["Pr", 0.2564, 0.1653, 0.0496], ["O", 0.3243, 0.8055, 0.2338], ["Er", 0.222, 0.4004, 0.5894], ["Er", 0.8786, 0.3889, 0.186], ["O", 0.1371, 0.0192, 0.297], ["O", 0.3649, 0.4491, 0.704], ["O", 0.2428, 0.5708, 0.2036], ["O", 0.5446, 0.1966, 0.1692], ["Er", 0.533, 0.0485, 0.9918], ["O", 0.7784, 0.4471, 0.3422], ["Pr", 0.0914, 0.0904, 0.7261], ["O", 0.8883, 0.6983, 0.0355], ["Pr", 0.0094, 0.8535, 0.9333], ["Er", 0.2965, 0.8432, 0.0413], ["Er", 0.5861, 0.3273, 0.0383], ["O", 0.5534, 0.5579, 0.4048], ["Er", 0.6294, 0.7463, 0.4707], ["O", 0.5044, 0.4875, 0.9447], ["Pr", 0.229, 0.0794, 0.4684], ["Er", 0.3446, 0.9039, 0.7584], ["O", 0.0464, 0.1791, 0.0447], ["O", 0.6083, 0.2498, 0.4042], ["O", 0.9211, 0.963, 0.1202], ["O", 0.722, 0.4584, 0.0943], ["O", 0.4982, 0.4393, 0.1924], ["O", 0.3387, 0.6588, 0.992], ["Pr", 0.774, 0.8275, 0.1539], ["O", 0.0714, 0.6742, 0.8558], ["Er", 0.803, 0.5492, 0.9558], ["O", 0.3792, 0.0088, 0.096], ["O", 0.7646, 0.1309, 0.5984], ["O", 0.8133, 0.9125, 0.9], ["O", 0.932, 0.2097, 0.8127], ["O", 0.2079, 0.2048, 0.8555], ["O", 0.2973, 0.7292, 0.7064], ["O", 0.1985, 0.4364, 0.985], ["Pr", 0.0788, 0.5959, 0.0668], ["Pr", 0.5827, 0.0742, 0.5407], ["Er", 0.7545, 0.2561, 0.7374], ["Er", 0.0628, 0.3225, 0.9095], ["O", 0.8137, 0.2132, 0.1477], ["O", 0.2433, 0.2194, 0.6165], ["O", 0.8196, 0.371, 0.5785], ["Pr", 0.2503, 0.5731, 0.8255], ["O", 0.4533, 0.055, 0.7006], ["Er", 0.6432, 0.5563, 0.2413], ["Pr", 0.9067, 0.6126, 0.4207], ["O", 0.7885, 0.4444, 0.7998], ["O", 0.9788, 0.8115, 0.4321], ["O", 0.949, 0.4406, 0.0134], ["O", 0.6493, 0.9884, 0.1215], ["O", 0.4349, 0.2215, 0.9594], ["O", 0.463, 0.8718, 0.9164], ["Pr", 0.8737, 0.9734, 0.5093], ["Er", 0.9395, 0.4734, 0.6786], ["O", 0.1798, 0.6667, 0.4453], ["O", 0.6727, 0.605, 0.5963], ["O", 0.9292, 0.6509, 0.6273], ["Er", 0.6581, 0.4146, 0.4907], ["O", 0.9744, 0.9051, 0.7043], ["O", 0.9953, 0.5509, 0.2487], ["O", 0.5956, 0.7107, 0.1355], ["Pr", 0.5747, 0.5121, 0.7451], ["Er", 0.6933, 0.1292, 0.2667], ["Pr", 0.1532, 0.4247, 0.3141], ["O", 0.6705, 0.1934, 0.9125], ["Pr", 0.4712, 0.9413, 0.2725], ["O", 0.412, 0.1022, 0.3884], ["O", 0.004, 0.2907, 0.2913], ["O", 0.8615, 0.1088, 0.3583], ["Pr", 0.7915, 0.7848, 0.738], ["O", 0.2874, 0.3082, 0.1924], ["Er", 0.9925, 0.1088, 0.2177], ["O", 0.1064, 0.4335, 0.7464], ["Pr", 0.3935, 0.2433, 0.7633], ["O", 0.3188, 0.4058, 0.4246], ["O", 0.673, 0.663, 0.8615], ["O", 0.6524, 0.9674, 0.3729], ["O", 0.209, 0.9357, 0.889], ["Pr", 0.1274, 0.8113, 0.2897], ["Er", 0.527, 0.6951, 0.9724], ["Pr", 0.842, 0.1034, 0.9776], ["Er", 0.441, 0.2875, 0.3069], ["O", 0.7514, 0.707, 0.328], ["Er", 0.35, 0.4759, 0.0847], ["O", 0.2146, 0.9504, 0.6196], ["O", 0.588, 0.322, 0.6672], ["O", 0.0454, 0.4206, 0.5065], ["O", 0.1214, 0.7989, 0.0919], ["Er", 0.9238, 0.2615, 0.4641], ["O", 0.4626, 0.8053, 0.4321], ["Pr", 0.3635, 0.6379, 0.3676], ["O", 0.7015, 0.8764, 0.5931]]}, "run_times": ["r²SCAN and HSE06 on the channel's crystal in our DFT code (8 atoms): 41 s on 16 vCPUs (AMD EPYC).", "melt, quench and vibrations of the glass with PET-MAD, 6 runs (95 atoms): 761 to 2,011 s each on 4 vCPUs (AMD EPYC, Intel Xeon).", "r²SCAN relaxation of the glass in our DFT code, 6 runs (95 atoms): 134 to 705 s each on 16 vCPUs (AMD EPYC, Intel Xeon).", "levels of the glass in our DFT code, once with HSE06 and twice with dielectric-dependent PBE0, 6 runs (95 atoms): 256 to 646 s each on 16 vCPUs (AMD EPYC, Intel Xeon).", "melt and quench of the insulator on the channel with PET-MAD, 10 runs (220 atoms): 600 to 1,286 s each on 16 vCPUs (AMD EPYC, Intel Xeon).", "r²SCAN relaxation of the stack in our DFT code, 10 runs (220 atoms): 329 to 765 s each on 16 vCPUs (AMD EPYC, Intel Xeon)."]}